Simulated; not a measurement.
{"formula": "TiCo3", "space_group": "Pm-3m", "property": "phonon spectrum", "method": {"name": "harmonic phonons by finite displacements in r²SCAN", "program": "13 for the dynamical matrices, with our own scripts for the force constants, their interpolation and the sums", "known_error": "In our tests of r²SCAN, 11 of 136 crystals with a measured structure had an imaginary mode, and in 7 crystals whose lowest mode was at 20i to 73i cm⁻¹, VASP's lay within 9 cm⁻¹ of it. Those tests had phonopy's usual interpolation, and not this one, which hasn't been tested against measurement. It's least sure for the softest sound waves, which it can make too stiff or too soft, above all in layers, chains or molecules."}, "notes": ["The force constants are from frozen waves at 6 distinct wavevectors, on a superlattice that is at least 12 Å across.", "The electrons are smeared by 0.15 eV, which weakens any anomaly that comes from the Fermi surface.", "The zone's boundary is listed only where a wave doubles the cell.", "The forces are those of its calculated ferrimagnetic order at 0 K.", "The k-points can move a metal's low modes far: in our tests a denser mesh raised one by half in one metal, and made a large imaginary one real in another.", "The spectrum is that of this magnetic state, and weak moments that the real metal lacks could hide an instability.", "A negative frequency is an imaginary one.", "The remaining notes are on the crystal's structure and ground state.", "r²SCAN puts the magnetic metals Cr, Fe and Co too low in energy beside many of their compounds, so one that has been made can seem unstable, most of all where that element is among its competing phases.", "r²SCAN can give a metal moments that are too large, or that the real one lacks, and can choose the wrong order."], "caution": "Some of these results are doubtful; see the notes after them.", "structure": {"cell": {"a": 3.587}, "sites": [["Ti", "1a", 0, 0, 0], ["Co", "3c", 0, 0.5, 0.5]], "relaxed_in": "r²SCAN", "starting_structure": "a measured one from the Crystallography Open Database"}, "values": {"has_imaginary_modes": true, "most_imaginary_frequency_cm-1": -190, "most_imaginary_at": "X", "highest_frequency_cm-1": 302, "optical_frequencies_at_gamma_cm-1": [184, 184, 184, 221, 221, 221, 302, 302, 302], "frequencies_at_zone_boundary_cm-1": {"X": [-190, 156, 156, 158, 158, 170, 212, 215, 229, 229, 275, 275], "M": [84, 92, 92, 156, 195, 211, 211, 216, 237, 243, 266, 266], "R": [119, 119, 120, 120, 120, 181, 181, 181, 240, 296, 296, 296]}, "dispersion_cm-1": {"(ζ, 0, 0)": {"ζ = 0": [0, 0, 0, 184, 184, 184, 221, 221, 221, 302, 302, 302], "ζ = 1/8*": [45, 47, 47, 172, 187, 187, 220, 220, 220, 281, 298, 298], "ζ = 1/4*": [-45, 91, 91, 149, 187, 187, 217, 221, 221, 240, 288, 288], "ζ = 3/8*": [-156, 128, 128, 162, 177, 177, 214, 219, 227, 227, 279, 279], "ζ = 1/2": [-190, 156, 156, 158, 158, 170, 212, 215, 229, 229, 275, 275]}, "(ζ, ζ, 0)": {"ζ = 0": [0, 0, 0, 184, 184, 184, 221, 221, 221, 302, 302, 302], "ζ = 1/8*": [-21, 67, 93, 173, 176, 190, 216, 218, 222, 268, 289, 295], "ζ = 5/24*": [-27, 109, 112, 155, 172, 197, 205, 215, 226, 238, 275, 287], "ζ = 1/4": [-20, 94, 128, 143, 185, 198, 199, 213, 226, 234, 270, 282], "ζ = 3/8*": [62, 73, 105, 171, 174, 205, 210, 214, 232, 248, 262, 265], "ζ = 1/2": [84, 92, 92, 156, 195, 211, 211, 216, 237, 243, 266, 266]}, "(ζ, ζ, ζ)": {"ζ = 0": [0, 0, 0, 184, 184, 184, 221, 221, 221, 302, 302, 302], "ζ = 1/8*": [45, 45, 121, 175, 175, 184, 212, 219, 219, 258, 287, 287], "ζ = 1/4*": [96, 96, 138, 146, 146, 191, 199, 199, 219, 243, 281, 281], "ζ = 3/8*": [120, 120, 124, 124, 128, 178, 179, 179, 246, 276, 291, 291], "ζ = 1/2": [119, 119, 120, 120, 120, 181, 181, 181, 240, 296, 296, 296]}}, "density_of_states": {"bin_width_cm-1": 20, "percent_of_modes": [0, 1, 1, 1, 5, 8, 7, 6, 9, 12, 11, 12, 5, 10, 8, 0], "percent_imaginary": 3.6}, "mean_frequency_cm-1": null, "zero_point_energy_meV_per_atom": null, "vibrational_entropy_J_per_K_mol_atoms": null, "isochoric_heat_capacity_J_per_K_mol_atoms": null}, "ground_state": {"method": "r²SCAN", "program": "our DFT code", "energy_above_hull_meV_per_atom": 44, "magnetic_order": "ferrimagnetic"}, "notes_on_the_results": {"notes": ["For the interpolation, each force constant is shared among its pair's periodic images, with weights that fall as the seventh power of their distance, and the shares are then adjusted to meet Born and Huang's conditions of rotational invariance and zero stress. That leaves the modes at the superlattice's own wavevectors as they were calculated.", "The structure was relaxed with older ones.", "The imaginary modes weren't calculated again with more k-points, although too few can make one where the bands are steep.", "There are imaginary modes at 2 of the 6 wavevectors that were calculated. The lowest calculated mode is 190i cm⁻¹ at X. It has 96% of its kinetic energy on Ti, and moves the atoms mostly along the wavevector. Ti moves furthest. So in r²SCAN the crystal would distort at 0 K, but that functional can invent such a mode in a magnetic metal. In our test it gave a stable ferromagnet (hcp Co) a mode of about 250i cm⁻¹ in two codes, where PBEsol has a real one at 266 cm⁻¹.", "The sums over the modes don't count as values, since they need every mode to be real. With every imaginary mode, which is 3.6% of all, taken as a real one of the same size, the sums over the zone give a mean frequency of 187 cm⁻¹, a zero-point energy of 34.8 meV per atom, and at 298 K an entropy of 30.6 and a heat capacity of 23.1 J/(K·mol of atoms).", "The dispersion's lines are in the reciprocal axes of the conventional cell, and run from Γ up to the wave that doubles the primitive cell. A point with * is interpolated, which is least sure for the lowest branches, and can make a real mode imaginary, or an imaginary one real.", "The remaining notes are on the crystal's structure and ground state.", "Learned potentials relaxed some other structures of this formula and put them higher, and DFT didn't calculate them, so one may still be lower."]}, "run_times": {"this_property": ["Our DFT code, r²SCAN single point, 9 runs (spin-polarised): from 24 s (4 atoms, 3,456 k-points) to 12 min (16 atoms, 864 k-points) on 16 vCPUs (Intel Xeon), summing to 59 min.", "Our DFT code, r²SCAN single point, 2 runs (4 atoms, 3,456 k-points, spin-polarised): 58 to 66 s each on 8 vCPUs (AMD EPYC).", "phonopy, phonon spectrum and thermal properties from given force constants, 2 runs (4 atoms): 1 s each on 1 vCPU (Intel Xeon).", "phonopy, phonon density of states from given force constants (4 atoms): 1 s on 1 vCPU (Intel Xeon).", "phonopy, phonon dispersion from given force constants (4 atoms): 1 s on 1 vCPU (Intel Xeon).", "Together these used 16 vCPU-hours."]}}